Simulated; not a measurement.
{"series": "Crystals of M2(dmap)2(OiPr)6 (dmap is CN(C)CC(C)[O-]; OiPr is CC(C)[O-])", "what_changes": "the metal M, or the crystal's form", "about": "These values are gathered from the members' own records, and the series may have further members that aren't given here. A pair of members is compared in the methods that have both. The methods disagree on it if two put it in opposite orders, each by more than any stated margin, and it's otherwise too close to tell if one is within that margin. Signs are counted likewise. A percentage is null where the mean size is within the margin. Agreement between methods doesn't show that they're right.", "quantities": [{"quantity": "the static energy of sublimation, in kJ/mol", "methods_and_checks": ["Plane-wave PAW DFT in VASP 6.6.1, at 520 eV, without spin–orbit coupling. rev-vdW-DF2 relaxed the crystal, with its cell and in its starting symmetry unless a mode at Γ proved clearly unstable, and the free molecule. r²SCAN-D4, r²SCAN+rVV10 and, in all but the dearest crystals, PBE0-D4 are single points on those structures. The compound is taken to stay this crystal and to evaporate whole: melting, other crystal forms, the loss of a ligand and decomposition weren't calculated, so a value doesn't show that it can be sublimed. In a check against measurements, rev-vdW-DF2 met our marks for enthalpies and temperatures, but missed our mark for changes between like compounds. They're mostly halides, carbonyls, cyclopentadienyls and β-diketonates, with no amide or alkoxide. Some vibrations, single points and gases' shapes were redone after its first scores. On 69 measured crystals the enthalpy's mean error was 13% in rev-vdW-DF2, 13% in r²SCAN-D4, 19% in r²SCAN+rVV10 and 11% in PBE0-D4, with biases of +8%, +3%, +17% and +3%. Part of that is the measurements', as two of one compound differ by 13% on average, in the 39 that have several. In rev-vdW-DF2 the change between 92 like pairs was off by 14 kJ/mol (81% of its mean size), with the right sign in 40 of the 53 changes of 10 kJ/mol or more. On 29, the kelvins at which a measured pressure is reached were off by 8%, 12%, 8% and 12%, in that order of methods, and the pressures by a mean 1.0, 1.6, 1.0 and 1.7 powers of ten. For the 16 metal-organics, hypothetical packings included, log10 of the calculated pressure over the measured one averaged +1.2, +1.9, +0.1 and +2.4, and 9 M(acac)3's entropies of sublimation were 12 to 20% too high, which r²SCAN+rVV10's high enthalpies offset. Hypothetical packings were off by 24% in 25 enthalpies and 15% in 6 temperatures, in rev-vdW-DF2. The worst temperature, ZrBr4's, was off by -44%."], "members": [{"member": "Ti2(dmap)2(OiPr)6 in P-1, hypothetical, packed as its analogue in COD 7027342", "note": "In the gas Ti–N is over 6% from the crystal's length, so the molecule's own bonding changes as it leaves.", "rev-vdW-DF2": 144.5, "r²SCAN-D4": 119.8, "r²SCAN+rVV10": 152.7, "PBE0-D4": 106.5}, {"member": "Zr2(dmap)2(OiPr)6 in P-1, COD 7027342", "rev-vdW-DF2": 163.5, "r²SCAN-D4": 140.0, "r²SCAN+rVV10": 171.1, "PBE0-D4": 129.2}, {"member": "Hf2(dmap)2(OiPr)6 in P-1, hypothetical, packed as its analogue in COD 7027342", "rev-vdW-DF2": 164.0, "r²SCAN-D4": 139.8, "r²SCAN+rVV10": 171.8, "PBE0-D4": 128.8}], "agreement": {"margin": 2.0, "all methods": {"on_each_member's_sign": {"agree": 3, "disagree": 0}, "on_each_pair's_order": {"agree": 2, "disagree": 0, "too_close_to_tell": 1}}, "r²SCAN-D4 against rev-vdW-DF2": {"on_each_member's_sign": {"agree": 3, "disagree": 0}, "on_each_pair's_order": {"agree": 2, "disagree": 0, "too_close_to_tell": 1}, "mean_difference": -24.1, "mean_absolute_difference_as_percent_of_the_mean_size": 15.3, "mean_absolute_difference_in_changes_between_members_as_percent_of_their_mean_size": 6.2}, "r²SCAN+rVV10 against rev-vdW-DF2": {"on_each_member's_sign": {"agree": 3, "disagree": 0}, "on_each_pair's_order": {"agree": 2, "disagree": 0, "too_close_to_tell": 1}, "mean_difference": 7.87, "mean_absolute_difference_as_percent_of_the_mean_size": 5.0, "mean_absolute_difference_in_changes_between_members_as_percent_of_their_mean_size": 3.1}, "PBE0-D4 against rev-vdW-DF2": {"on_each_member's_sign": {"agree": 3, "disagree": 0}, "on_each_pair's_order": {"agree": 2, "disagree": 0, "too_close_to_tell": 1}, "mean_difference": -35.8, "mean_absolute_difference_as_percent_of_the_mean_size": 22.8, "mean_absolute_difference_in_changes_between_members_as_percent_of_their_mean_size": 19.0}}}]}